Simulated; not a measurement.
{"formula": "Ta6O13(TeO3)2", "space_group": "P6_3/m", "property": "one free layer's structure and bands, and the energy to peel it off the crystal", "method": {"name": "r²SCAN+rVV10, with HSE06 for the gap that is marked so", "program": "dft", "known_error": "In our tests its exfoliation energies lay within the wide scatter of measurements for three crystals and 35% under the one measurement for a fourth, the gaps of 11 monolayers were on average a fifth narrower than tunnelling spectra give on a substrate (which itself narrows them), and the ionisation energies of three dichalcogenides were within 0.15 eV of the usual values on a substrate, so that with the narrow gaps their affinities came out 0.4 to 0.6 eV too large, while wide-gap BN's ionisation energy was 1.5 eV too small. Those tests were all without HSE06."}, "notes": ["The layer's other figures leave out spin–orbit coupling.", "The shortest contact between the crystal's layers is Te–O.", "The layer was relaxed with about 14 Å of vacuum between its images, keeping its symmetry, and wasn't tested for distortions or unstable vibrations. Its cell is converged to about 0.3% by its stress, with any steps made between relaxations in fixed cells.", "The space group and the ground state are the bulk crystal's, as are the sizes of the errors in the later notes, though their warnings about the method hold for the layer too.", "The remaining notes are on the crystal's structure and ground state.", "In a wide-gap oxide of Ti, V, Nb, Ta, Mo or W, the gap in r²SCAN+rVV10 is typically 0 to 15% below the measured edge of absorption, by our tests."], "caution": "Some of these results are doubtful; see the notes after them.", "values": {"exfoliation_energy_meV_per_Å2": 48.3, "exfoliation_energy_meV_per_atom": 60, "exfoliation_energy_without_relaxing_the_layer_meV_per_Å2": 65.5, "exfoliation_energy_from_a_better_stacking_meV_per_Å2": 50.0, "layer_band_gap_eV": 3.63, "layer_gap_is_direct": false, "layer_least_direct_gap_eV": 3.84, "layer_valence_top_at": "Γ", "layer_conduction_bottom_at": "M", "layer_band_gap_hse06_eV": 4.66, "layer_band_gap_with_spin_orbit_eV": 3.52, "layer_ionisation_energy_eV": 5.73, "layer_electron_affinity_eV": 2.1, "layer_magnetic_order": "none", "layer_thickness_between_outermost_nuclei_Å": 9.51, "layer_strain_when_freed_percent": 0.0, "layer_spacing_in_the_crystal_Å": 10.29, "shortest_contact_between_layers_Å": 2.67}, "structure": {"free_layer": {"layer_group_in_its_standard_setting": "p-6", "cell": {"a": 6.228, "b": 6.228, "gamma": 120.0}, "columns": ["element", "x", "y", "height_Å"], "atoms": [["Ta", 0.0288, 0.6923, -1.879], ["Ta", 0.3077, 0.3365, -1.879], ["Ta", 0.6635, 0.9712, -1.879], ["Ta", 0.0288, 0.6923, 1.879], ["Ta", 0.3077, 0.3365, 1.879], ["Ta", 0.6635, 0.9712, 1.879], ["Te", 0.0, 0.0, -4.754], ["Te", 0.0, 0.0, 4.754], ["O", 0.0431, 0.7583, -3.903], ["O", 0.2417, 0.2848, -3.903], ["O", 0.7152, 0.9569, -3.903], ["O", 0.3333, 0.6667, -2.248], ["O", 0.4209, 0.0875, -1.924], ["O", 0.6665, 0.5791, -1.924], ["O", 0.9125, 0.3335, -1.924], ["O", 0.0, 0.0, -1.75], ["O", 0.0792, 0.715, 0.0], ["O", 0.285, 0.3642, 0.0], ["O", 0.6358, 0.9208, 0.0], ["O", 0.0, 0.0, 1.75], ["O", 0.4209, 0.0875, 1.924], ["O", 0.6665, 0.5791, 1.924], ["O", 0.9125, 0.3335, 1.924], ["O", 0.3333, 0.6667, 2.248], ["O", 0.0431, 0.7583, 3.903], ["O", 0.2417, 0.2848, 3.903], ["O", 0.7152, 0.9569, 3.903]], "relaxed_in": "r²SCAN+rVV10"}, "bulk_crystal": {"cell": {"a": 6.228, "c": 20.575}, "sites": [["Ta", "12i", 0.0015, 0.3615, 0.1588], ["Te", "4f", "1/3", "2/3", 0.5123], ["O", "4f", "1/3", "2/3", 0.1384], ["O", "4f", "1/3", "2/3", 0.6672], ["O", "6h", 0.036, 0.415, 0.25], ["O", "12i", 0.0007, 0.7536, 0.1567], ["O", "12i", 0.057, 0.6324, 0.561]], "relaxed_in": "r²SCAN+rVV10", "starting_structure": "a guess, made by putting other elements into another crystal's structure, and relaxing or resizing it with learned potentials"}}, "ground_state": {"method": "r²SCAN+rVV10", "program": "dft", "energy_above_hull_meV_per_atom": 0, "magnetic_order": "none"}, "notes_on_the_results": {"notes": ["By an estimate from runs of rigid layers, the crystal would gain 1.7 meV/Å² by sliding its layers to another stacking.", "Where the edges lie is less sure than the gap, since other valleys may come close.", "In HSE06, by the DFT code, at the same positions and without spin–orbit coupling, the layer's gap is 4.66 eV, indirect by 0.23 eV. The crystal's gap in HSE06 is 4.37 eV.", "In the DFT code's r²SCAN+rVV10, the layer's gap is 3.52 eV with spin–orbit coupling and 3.63 eV without."]}, "run_times": {"this_property": ["r²SCAN+rVV10 single point, 4 runs (54 atoms, 32 k-points): 11 to 22 s each on 16 vCPUs (AMD EPYC), summing to 60 s.", "r²SCAN+rVV10 single point, 3 runs (27 atoms, 16 k-points, cell with vacuum): 16 to 18 s each on 4 vCPUs, summing to 50 s.", "r²SCAN+rVV10 relaxation in a fixed cell, 2 runs (27 atoms, 16 k-points, cell with vacuum): 12 s (7 steps) and 15 s (6 steps) on 16 vCPUs (AMD EPYC).", "r²SCAN+rVV10 single point with band energies, 6 runs (27 atoms, 16 k-points, cell with vacuum): from 15 s (bands at 28 k-points) to 29 s (bands at 42 k-points) on 16 vCPUs (AMD EPYC), summing to 2.3 min.", "HSE06 single point with band energies (27 atoms, 9 k-points, bands at 3 k-points, cell with vacuum): 41 s on 16 vCPUs (AMD EPYC).", "HSE06 single point with band energies (54 atoms, 9 k-points, bands at 3 k-points): 38 s on 32 vCPUs (AMD EPYC).", "r²SCAN+rVV10+SOC single point with band energies, 2 runs (27 atoms, 16 k-points, cell with vacuum): 29 s (with a search for the band edges over many further k-points) and 30 s (bands at 9 k-points) on 16 vCPUs.", "Together these used 1.8 vCPU-hours."]}}